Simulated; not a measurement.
{"formula": "C8H6Cl2O2", "space_group": "P-1", "property": "electric field gradients and quadrupole couplings", "method": {"name": "r²SCAN+rVV10", "program": "dft", "known_error": "In our tests on 74 crystals, 83 quadrupole couplings of various elements lay typically 10% from the measured ones, and within 25% four times in five, though small ones can be far off."}, "notes": ["The gradients are for atoms at rest. Vzz is the tensor's principal value of largest size. A coupling is the size of eQVzz/h, for the isotope's tabulated quadrupole moment Q (Stone, IAEA, INDC(NDS)-0833, 2021). A site's number counts its element's sites in the structure's order.", "Our tests had no ²H. Where water or a CH₃, NH₃ or NH₄ group turns, a measured coupling is an average, and can be far smaller.", "The remaining notes are on the crystal's structure and ground state.", "In a crystal of molecules, the gap in r²SCAN+rVV10 was typically 35 to 45% narrower than by G₀W₀ in our tests."], "caution": "Some of these results are doubtful; see the notes after them.", "values": {"sites": {"C1": {"Vzz_1e21_V_per_m2": 2.6, "asymmetry": 0.23}, "C2": {"Vzz_1e21_V_per_m2": 2.87, "asymmetry": 0.26}, "C3": {"Vzz_1e21_V_per_m2": 1.61, "asymmetry": 0.58}, "C4": {"Vzz_1e21_V_per_m2": -3.19, "asymmetry": 0.55}, "C5": {"Vzz_1e21_V_per_m2": 2.76, "asymmetry": 0.18}, "C6": {"Vzz_1e21_V_per_m2": -3.44, "asymmetry": 0.82}, "C7": {"Vzz_1e21_V_per_m2": 3.11, "asymmetry": 0.96}, "C8": {"Vzz_1e21_V_per_m2": 5.3, "asymmetry": 0.03}, "H1": {"Vzz_1e21_V_per_m2": 2.85, "asymmetry": 0.07, "isotope": "2H", "quadrupole_coupling_size_MHz": 0.197, "highest_NQR_line_MHz": 0.151}, "H2": {"Vzz_1e21_V_per_m2": 2.82, "asymmetry": 0.07, "isotope": "2H", "quadrupole_coupling_size_MHz": 0.195, "highest_NQR_line_MHz": 0.15}, "H3": {"Vzz_1e21_V_per_m2": 2.72, "asymmetry": 0.1, "isotope": "2H", "quadrupole_coupling_size_MHz": 0.188, "highest_NQR_line_MHz": 0.146}, "H4": {"Vzz_1e21_V_per_m2": 2.76, "asymmetry": 0.09, "isotope": "2H", "quadrupole_coupling_size_MHz": 0.191, "highest_NQR_line_MHz": 0.148}, "H5": {"Vzz_1e21_V_per_m2": 2.87, "asymmetry": 0.06, "isotope": "2H", "quadrupole_coupling_size_MHz": 0.199, "highest_NQR_line_MHz": 0.152}, "H6": {"Vzz_1e21_V_per_m2": 2.81, "asymmetry": 0.09, "isotope": "2H", "quadrupole_coupling_size_MHz": 0.194, "highest_NQR_line_MHz": 0.15}, "O1": {"Vzz_1e21_V_per_m2": 15.4, "asymmetry": 0.34, "isotope": "17O", "quadrupole_coupling_size_MHz": 9.5, "highest_NQR_line_MHz": 2.79}, "O2": {"Vzz_1e21_V_per_m2": -14.9, "asymmetry": 0.0, "isotope": "17O", "quadrupole_coupling_size_MHz": 9.24, "highest_NQR_line_MHz": 2.77}, "Cl1": {"Vzz_1e21_V_per_m2": 36.5, "asymmetry": 0.17, "Vzz_axis": "towards a neighbouring C", "isotope": "35Cl", "quadrupole_coupling_size_MHz": 72.0, "highest_NQR_line_MHz": 36.2}, "Cl2": {"Vzz_1e21_V_per_m2": 35.0, "asymmetry": 0.09, "Vzz_axis": "towards a neighbouring C", "isotope": "35Cl", "quadrupole_coupling_size_MHz": 69.2, "highest_NQR_line_MHz": 34.7}}}, "structure": {"cell": {"a": 3.716, "b": 6.968, "c": 15.672, "alpha": 76.91, "beta": 88.74, "gamma": 82.39}, "sites": [["C", "2i", 0.0067, 0.1375, 0.1529], ["C", "2i", 0.0401, 0.7312, 0.2203], ["C", "2i", 0.103, 0.1377, 0.7283], ["C", "2i", 0.12, 0.9331, 0.7632], ["C", "2i", 0.1563, 0.0065, 0.1032], ["C", "2i", 0.1711, 0.8037, 0.1376], ["C", "2i", 0.2252, 0.2336, 0.6394], ["C", "2i", 0.2661, 0.2266, 0.4903], ["H", "2i", 0.0113, 0.7039, 0.8733], ["H", "2i", 0.0513, 0.573, 0.2469], ["H", "2i", 0.1099, 0.3723, 0.4675], ["H", "2i", 0.2071, 0.1258, 0.4505], ["H", "2i", 0.2587, 0.0633, 0.0384], ["H", "2i", 0.4465, 0.7584, 0.5105], ["O", "2i", 0.1583, 0.1376, 0.5782], ["O", "2i", 0.3603, 0.3869, 0.6244], ["Cl", "2i", 0.309, 0.7566, 0.7079], ["Cl", "2i", 0.3599, 0.6379, 0.0759]], "relaxed_in": "r²SCAN+rVV10", "starting_structure": "a measured one from the Crystallography Open Database"}, "ground_state": {"method": "r²SCAN+rVV10", "program": "dft", "energy_above_hull_meV_per_atom": 268, "magnetic_order": "none"}, "notes_on_the_results": {"notes": ["By Löwdin's projections, Cl1's p orbital along the axis of Vzz holds 1.25 electrons, and the two across it 1.93 each on average; Cl2's p orbital along the axis of Vzz holds 1.28 electrons, and the two across it 1.94 each on average. These counts move charge from anions to cations, so they compare only between sites with like neighbours, and to about 0.03 electron. In our tests such counts followed large changes of a gradient, but not always those of about 10%.", "Where the asymmetry is near 1, Vzz's sign and axis say little.", "The remaining notes are on the crystal's structure and ground state.", "Its volume ends 5% smaller than in the measured structure from which it began. The calculation leaves out thermal and zero-point expansion."]}, "run_times": {"this_property": ["r²SCAN+rVV10 single point with electric field gradients (36 atoms, 100 k-points): 15 s on 16 vCPUs (AMD EPYC).", "r²SCAN+rVV10 single point (36 atoms, 100 k-points): 31 s on 16 vCPUs (Intel Xeon).", "Together these used 12 vCPU-minutes."]}}